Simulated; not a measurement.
{"formula": "ZrI2", "space_group": "P2_1/m", "property": "dielectric response", "method": {"name": "r²SCAN perturbation theory for the field, and r²SCAN+rVV10 finite displacements for the vibrations, at 0 K", "program": "dft", "known_error": "In our tests against measurements, in r²SCAN, electronic permittivities over 5, in transition metals' compounds, were typically 16% too high (12 crystals), and static ones under 20 in those compounds were 13% off (10, mostly measured at room temperature)."}, "notes": ["The indices and the reflectance, at normal incidence, hold well below the gap and above the vibrations, and the polarisability is by Clausius and Mossotti's relation. A single permittivity is a mean over directions, and the single index and the reflectance follow from the mean electronic permittivity. The principal indices are listed lowest first, and the birefringence is their spread.", "Tensors have x along a and y in the plane of a and b, and a Born tensor is that of the atom at its site's listed position, with a row for each direction of the field. An element's sites are numbered in the structure's order.", "The listed frequencies are harmonic, at Γ and transverse, with each degenerate set given once. Stability away from Γ wasn't calculated.", "The values leave out spin–orbit coupling."], "caution": "Some of these results are doubtful; see the notes after them.", "structure": {"cell": {"a": 6.863, "b": 3.75, "c": 15.07, "beta": 95.69}, "sites": [["Zr", "2e", 0.1866, 0.25, 0.497], ["Zr", "2e", 0.6877, 0.25, 0.0034], ["I", "2e", 0.1032, 0.25, 0.1092], ["I", "2e", 0.3877, 0.25, 0.8533], ["I", "2e", 0.5547, 0.25, 0.3908], ["I", "2e", 0.9494, 0.25, 0.6466]], "relaxed_in": "r²SCAN+rVV10", "starting_structure": "a measured one from the Crystallography Open Database"}, "values": {"static_permittivity": 14.4, "electronic_permittivity": 13.5, "ionic_permittivity": 0.91, "refractive_index": 3.67, "principal_refractive_indices": [2.358, 2.896, 5.143], "birefringence": 2.786, "reflectance_below_the_gap": 0.327, "electronic_polarisability_Å3_per_formula_unit": 18.6, "static_permittivity_tensor": [[9.35, 0, -0.09], [0, 28.1, 0], [-0.09, 0, 5.69]], "electronic_permittivity_tensor": [[8.39, 0, -0.09], [0, 26.5, 0], [-0.09, 0, 5.56]], "born_charges_e": [{"site": "Zr1", "mean": 1.56, "tensor": [[1.64, 0, 0.23], [0, 2.23, 0], [0.1, 0, 0.81]]}, {"site": "Zr2", "mean": 1.61, "tensor": [[1.64, 0, -0.23], [0, 2.32, 0], [-0.11, 0, 0.88]]}, {"site": "I1", "mean": -0.79, "tensor": [[-1.27, 0, 0.23], [0, -0.73, 0], [0.13, 0, -0.37]]}, {"site": "I2", "mean": -0.8, "tensor": [[-0.35, 0, -0.02], [0, -1.58, 0], [0.01, 0, -0.47]]}, {"site": "I3", "mean": -0.78, "tensor": [[-1.27, 0, -0.24], [0, -0.69, 0], [-0.15, 0, -0.37]]}, {"site": "I4", "mean": -0.8, "tensor": [[-0.37, 0, 0.04], [0, -1.55, 0], [0.03, 0, -0.48]]}], "infrared_active_frequencies_cm-1": [12, 17, 34, 91, 96, 96, 98, 114, 115, 157, 158, 160, 161, 222, 225], "permittivity_that_each_adds": [0.0, 0.0, 0.0, 0.03, 0.0, 0.0, 0.02, 0.0, 0.0, 0.23, 0.06, 0.49, 0.03, 0.04, 0.0], "other_optical_frequencies_cm-1": [66, 70, 79, 81, 88, 90, 96, 99, 105, 106, 126, 131, 172, 172, 204, 204, 233, 236], "highest_polar_longitudinal_frequency_cm-1": 226}, "ground_state": {"method": "r²SCAN+rVV10", "program": "dft", "energy_above_hull_meV_per_atom": 0, "magnetic_order": "none"}, "notes_on_the_results": {"notes": ["Light that passes straight through the layers has indices of 2.896 and 5.143, which differ by 2.248. The least direct gap is only 0.39 eV in r²SCAN+rVV10, whose gaps are usually too narrow, so the electronic permittivity and the figures that grow with it may be too large. In our tests r²SCAN's ε∞ was 7% above measurement in GaAs, but 29% in Cu₂O, whose band edge has d states.", "For a field straight across the layers the static permittivity is 5.69. Of the 0.91 that the ions add to the mean permittivity, 0.49 comes from the vibration at 160 cm⁻¹ (kinetic energy 73% Zr and 27% I) and 0.23 from that at 157 cm⁻¹ (63% Zr and 37% I). The polar vibrations' mean frequency, weighted by what each adds and taken over inverse squares, is 158 cm⁻¹. That leaves out those under 98 cm⁻¹, which together add only 0.04.", "The lowest optical vibration's kinetic energy is 73% I and 27% Zr, and the highest one's 92% Zr.", "The lowest frequency is too near zero to tell whether the crystal would distort, since for such a vibration a real one under 20 cm⁻¹ can't be told from an imaginary one.", "With so narrow a gap the electronic permittivity can be far off.", "The structure's symmetry forbids piezoelectricity.", "The remaining notes are on the crystal's structure and ground state.", "In r²SCAN+rVV10, a gap as narrow as this crystal's is often half the real one, or less."]}, "run_times": {"this_property": ["r²SCAN+rVV10 finite-difference Γ-point phonons with their ground state (12 atoms, 100 k-points): 3.3 min on 16 vCPUs (AMD EPYC).", "r²SCAN DFPT permittivity and Born charges with their ground state (12 atoms, 100 k-points, further k-points of its own for the field's response): 2.9 min on 16 vCPUs (AMD EPYC).", "Together these used 99 vCPU-minutes."]}}